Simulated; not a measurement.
{"formula": "Ti5Nb5Ge6", "space_group": "Amm2", "property": "orbital make-up of the electronic states", "method": {"name": "r²SCAN, with Löwdin's projections of the states", "program": "our DFT code", "known_error": "In our tests on 61 crystals, our DFT code and VASP agreed within 0.05 eV on a centre and 1 point on a share nine times in ten, but another choice of orbitals often changes a share by 10 to 60% of itself, and typically moves a centre by 0.1 eV, or by 0.3 for an early metal's d and 0.7 for a metal's p."}, "notes": ["Our DFT code projects the states on free atoms' orbitals, made orthogonal by Löwdin's method, and our own script averages over energy, so counts and shares are approximate.", "A shell's centre is the mean energy of the middle 80% of its filled states, over all its element's atoms, and its marks are the means around their 10% and 90% points. Its count includes its share of the bonds, so a formally empty shell has one too.", "Energies are from the Fermi level, and states are counted down to −17 eV. A shell may have gaps between its marks, so its centre is a mean and needn't be a level. Weight in a distant band can pull a mark far out, and the centre too.", "Densities of states are of both spins, and are converged to about 5%, except beside narrow peaks and in dips. Those at the Fermi level are averaged over about 0.1 eV, so beside a steep edge they take in its tail.", "The rest of the states lies in shells that aren't named, such as most elements' outer s, or in no orbital, as between the atoms. Most metals' empty p shells aren't projected on, so their neighbours' counts and shares take in part of that weight."], "caution": "The crystal's structure or ground state is in some doubt; see the notes after the results.", "structure": {"cell": {"a": 5.177, "b": 13.416, "c": 7.492}, "sites": [["Ti", "2a", 0, 0, 0], ["Ti", "8f", 0.2482, 0.1661, 0.2741], ["Nb", "2b", 0.5, 0, 0.5701], ["Nb", "4d", 0, 0.1277, 0.6409], ["Nb", "4e", 0.5, 0.1217, 0.8933], ["Ge", "2a", 0, 0, 0.371], ["Ge", "2b", 0.5, 0, 0.1743], ["Ge", "4d", 0, 0.1944, 0.9692], ["Ge", "4e", 0.5, 0.201, 0.5727]], "relaxed_in": "r²SCAN", "starting_structure": "a calculated one from the Alexandria database"}, "values": {"filled_shells": {"Ti 3d": {"electrons_per_atom": 3.0, "centre_eV": -1.72, "lower_mark_eV": -5.0, "upper_mark_eV": -0.3}, "Nb 4d": {"electrons_per_atom": 4.3, "centre_eV": -2.17, "lower_mark_eV": -5.5, "upper_mark_eV": -0.5}, "Ge 4s": {"electrons_per_atom": 1.3, "centre_eV": -9.36, "lower_mark_eV": -10.7, "upper_mark_eV": -6.0}, "Ge 4p": {"electrons_per_atom": 3.0, "centre_eV": -3.37, "lower_mark_eV": -5.7, "upper_mark_eV": -1.6}}, "states_at_the_fermi_level_per_eV_per_atom": 0.68, "mean_states_per_eV_per_atom_in_ranges_from_the_fermi_level": {"−1.5 to 0 eV": 0.7, "−0.3 to 0 eV": 0.69, "0 to 0.3 eV": 0.64, "0 to 1.5 eV": 0.67}, "shares_at_the_fermi_level_percent": {"Ti 3d": 47, "Nb 4d": 41, "Ge 4p": 6, "Ge 4s": 1, "the rest": 5}, "states_at_the_fermi_level_per_eV_per_atom_of_its_element": {"Ti 3d": 1.02, "Nb 4d": 0.9, "Ge 4s": 0.021, "Ge 4p": 0.1}}, "ground_state": {"method": "r²SCAN", "program": "our DFT code", "energy_above_hull_meV_per_atom": 46, "magnetic_order": "none"}, "notes_on_the_results": {"notes": ["Within 1.5 eV of the Fermi level the density of states, per eV and atom and averaged over about 0.1 eV, is highest (1.03) at −1.45 eV. Within 1.5 eV of the Fermi level it is lowest (0.50) at −0.65 eV.", "The remaining notes are on the crystal's structure and ground state.", "Learned potentials relaxed some other structures of this formula and put them higher, and DFT didn't calculate them, so one may still be lower."]}, "run_times": {"this_property": ["Our DFT code, r²SCAN single point with density of states (16 atoms, 252 k-points, 1,300-point k-mesh for the density of states): 85 s on 16 vCPUs (AMD EPYC)."]}}